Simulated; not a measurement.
{"material": "amorphous SiO₂/largely crystalline HfO₂ with an oxide layer of Pm", "family": "dipole layers between amorphous silica and largely crystalline hafnia", "design": {"dopant": "Pm", "codopant": null, "share": 50}, "added_cations_1e14_per_cm2": {"Pm": 7.26}, "method": "Learned potentials made this structure. NEP89 quenched the two films, and PET-MAD relaxed them, and then, with every mass set to 25 u, melted the middle of the stack at 5000 K, held it at 3200 K for 4.5 ps, cooled it to 1400 K in 9 ps and then to 100 K, and relaxed it. r²SCAN in our DFT code at 500 eV (PAW, Γ point, dipole correction) then relaxed it for up to 12 steps, towards 0.12 eV/Å. Atoms tagged 0 stayed where the potentials put them, and those tagged 2 moved as one body. The undoped stacks' and crystalline oxides' values were calculated beforehand in our DFT code, with the same PAW files. A threshold shift is the vacuum step of a blank, which is the same stack with a layer of HfO₂, less this stack's. The learned potential is poor for open 4f shells, so it melted La in place of Pm, and only the DFT relaxation tells the two apart. There Pm is trivalent, with its 4f electrons held in the core, so their levels are left out of the gap.", "check_against_measurements": "This method missed its check: for six elements, differences between mean shifts were 0.32 V off, where 0.25 was allowed and predicting no change gives 0.44. That supports a large change's direction, and not its size. The other quantities are unchecked. No measured shift was compared for Pm.", "limits": "There is no silicon channel, gate metal or fixed charge, and the layer was put at the interface by hand. The potentials have no explicit long-range electrostatics. PET-MAD's energies favour large dipoles more than r²SCAN's do, so it probably exaggerates differences between layers. The slab's free faces can set its gap. The melt's height is fixed by an assumed volume for each oxide, which the added thickness mostly repeats.", "note": "This is one small glass. Its step scatters from glass to glass by 0.6 to 1.2 V, depending on the layer, so only the mean of many is a prediction. A state's shares are as our DFT code divides it among the atoms, and another division would give other shares.", "caution": "Some of these results are doubtful; see the notes after them.", "zero_of_the_shifts": "The blank only adds HfO₂ to HfO₂, which should shift nothing, yet its vacuum step lies 0.26 ± 0.05 V from that of the stack with no layer, for an unknown cause. So the zero of these shifts is unsure by about that much, and those from the blank were mostly more negative than the measured ones.", "threshold_shift_of_all_cells_V": {"mean": -0.532, "standard_error": 0.08, "cells": 127, "mean_from_the_stack_with_no_layer": -0.267}, "r2SCAN": {"vacuum_step_hafnia_less_silica_eV": -1.123, "slab_gap_eV": 3.885, "highest_filled_state_shares": {"Si": 0.0, "O": 0.95, "Hf": 0.02, "Pm": 0.02}, "lowest_empty_state_shares": {"Si": 0.02, "O": 0.53, "Hf": 0.1, "Pm": 0.35}, "threshold_shift_V": -0.655, "largest_force_left_eV_per_angstrom": 0.13, "dopants": {"Pm": {"effective_coordination_number": 5.44, "oxygen_bond_angstrom": 2.356, "share_of_its_oxygens_on_Si": 0.4, "share_of_its_oxygens_on_Hf": 0.73}}, "Si_O_Si_bridges": 42, "oxygens_on_one_Si": 12, "O_O_bonds": 0}, "structure_from_the_learned_potentials": {"cell_angstrom": [10.5, 10.5, 30.0], "elements": "Si O O Si O O O O O O O O O O Si O O O O Si O Si O Si O O O Si O O Si O Si Si O O O O O Si O O Si Si Si Si Si O O O O O O Si Si O O O Si Si Si Si O O O O O O Si Si O O O O O Hf O O Hf Hf O O O Hf Hf O Hf O Hf O O Hf O O O O O O O O O O Hf Hf O Hf O Hf Hf Hf O O Hf O O O O O O O O Hf O O O O O O Hf O O Hf O Hf Hf O Hf O Hf Hf Hf O O O Pm O O O O Pm Pm O Pm O Pm O O O O Pm Pm O Pm O", "tags": "01100000110010110111111101010010011001101110101111100110110000110000011012222112121222122211122222122121112111112111221112112121122211112221212211111111111111111111", "positions_angstrom": [[5.218, 5.362, 8.246], [1.939, 0.182, 12.189], [8.523, 3.592, 9.691], [4.324, 3.213, 6.357], [1.137, 1.319, 6.172], [6.629, 0.207, 6.375], [0.399, 10.289, 8.327], [4.559, 6.758, 7.687], [1.004, 2.031, 10.674], [4.129, 1.434, 13.265], [2.836, 3.386, 5.715], [2.194, 7.564, 6.902], [0.825, 8.321, 10.341], [7.838, 1.337, 8.492], [1.705, 3.121, 9.669], [9.347, 6.013, 10.241], [4.456, 1.588, 6.485], [9.052, 9.542, 9.896], [5.329, 7.992, 12.462], [7.207, 2.229, 16.022], [5.142, 5.252, 9.846], [4.591, 9.655, 9.643], [4.179, 10.394, 11.014], [8.654, 6.39, 11.649], [0.028, 6.51, 5.754], [7.82, 0.941, 16.746], [10.154, 7.907, 7.908], [0.615, 7.626, 11.802], [5.563, 3.87, 5.48], [4.366, 4.037, 7.779], [0.758, 1.277, 12.133], [4.326, 9.26, 6.534], [7.028, 4.199, 6.182], [9.642, 4.745, 9.331], [9.53, 7.659, 12.17], [3.38, 8.829, 8.899], [7.637, 2.713, 6.391], [5.82, 8.665, 9.955], [5.976, 2.803, 9.945], [1.472, 2.885, 6.451], [3.222, 3.374, 10.245], [7.43, 9.53, 11.906], [6.446, 8.303, 11.403], [0.607, 7.782, 6.584], [1.433, 6.441, 13.666], [0.201, 0.11, 6.705], [8.594, 10.405, 11.207], [5.031, 3.918, 12.122], [9.892, 0.342, 12.072], [8.241, 2.824, 14.898], [3.768, 4.373, 16.551], [1.792, 2.91, 8.043], [9.182, 0.542, 6.394], [4.778, 3.805, 10.54], [7.511, 2.315, 9.717], [9.522, 5.233, 7.804], [7.225, 6.921, 11.191], [7.874, 1.41, 11.027], [10.381, 8.952, 9.14], [7.81, 1.194, 6.89], [5.103, 0.162, 6.927], [3.623, 8.076, 7.473], [0.653, 4.347, 9.719], [8.513, 5.193, 12.705], [5.194, 0.178, 8.534], [0.514, 9.245, 5.87], [6.644, 5.122, 7.477], [0.252, 3.848, 5.978], [9.777, 5.136, 6.216], [3.513, 0.153, 12.477], [1.089, 6.032, 12.083], [8.309, 4.967, 5.495], [0.26, 1.765, 20.603], [5.449, 8.479, 22.695], [5.45, 5.76, 22.51], [1.952, 7.015, 24.092], [1.951, 5.761, 22.51], [7.255, 4.477, 20.861], [8.918, 5.908, 20.444], [5.447, 1.759, 24.084], [4.216, 6.982, 16.915], [3.697, 0.466, 24.448], [0.21, 9.712, 20.838], [7.198, 9.597, 22.981], [0.199, 4.352, 22.998], [1.946, 3.234, 22.702], [3.641, 8.63, 18.236], [7.195, 2.907, 24.518], [8.946, 1.759, 24.086], [8.948, 3.238, 22.705], [3.72, 9.612, 13.712], [4.307, 0.314, 15.27], [7.185, 10.239, 20.742], [7.198, 8.161, 24.514], [1.942, 0.511, 22.497], [8.953, 5.766, 22.516], [8.945, 0.512, 22.497], [1.951, 8.481, 22.694], [0.094, 7.032, 20.406], [0.196, 2.906, 24.519], [5.447, 0.508, 22.496], [3.313, 9.477, 16.403], [3.698, 4.349, 22.991], [1.904, 0.573, 20.31], [0.227, 4.501, 20.83], [5.572, 6.08, 20.388], [3.7, 8.163, 24.513], [1.907, 5.742, 20.361], [7.216, 3.438, 19.077], [0.135, 3.208, 19.096], [5.65, 4.868, 18.744], [3.724, 5.015, 20.845], [5.449, 7.013, 24.093], [1.854, 4.443, 18.823], [7.393, 7.051, 20.173], [3.624, 9.773, 20.876], [7.195, 0.465, 24.453], [3.702, 5.718, 24.465], [7.114, 6.759, 16.652], [10.319, 7.16, 17.457], [3.532, 1.725, 20.249], [3.7, 9.598, 22.977], [9.233, 9.676, 18.719], [2.176, 7.145, 18.866], [7.2, 5.718, 24.471], [4.752, 7.555, 19.551], [8.95, 8.484, 22.703], [8.979, 4.74, 18.777], [9.089, 0.442, 20.332], [5.449, 3.234, 22.699], [0.207, 5.719, 24.474], [1.945, 1.759, 24.085], [5.873, 9.548, 15.55], [5.237, 0.435, 20.342], [5.581, 5.439, 16.75], [5.131, 10.033, 18.502], [0.2, 9.6, 22.979], [0.194, 0.465, 24.454], [8.952, 7.016, 24.099], [0.316, 8.403, 18.964], [7.198, 4.352, 22.996], [1.431, 1.782, 18.368], [3.696, 2.907, 24.514], [0.204, 8.162, 24.512], [3.827, 3.614, 14.247], [2.906, 1.817, 15.836], [0.766, 2.146, 13.494], [2.871, 5.984, 14.256], [5.693, 1.994, 15.419], [1.96, 5.886, 16.81], [4.774, 7.664, 14.502], [1.901, 9.673, 18.776], [0.593, 1.731, 15.852], [7.048, 3.612, 17.004], [7.156, 9.277, 17.436], [1.383, 8.063, 13.204], [5.871, 2.054, 19.281], [5.753, 4.97, 14.766], [0.116, 3.643, 16.89], [3.61, 2.714, 18.158], [7.201, 3.492, 13.005], [0.405, 6.001, 14.834], [9.062, 5.432, 16.303], [8.757, 2.132, 19.212]]}, "structure_after_r2SCAN": {"cell_angstrom": [10.5, 10.5, 30.0], "elements": "Si O O Si O O O O O O O O O O Si O O O O Si O Si O Si O O O Si O O Si O Si Si O O O O O Si O O Si Si Si Si Si O O O O O O Si Si O O O Si Si Si Si O O O O O O Si Si O O O O O Hf O O Hf Hf O O O Hf Hf O Hf O Hf O O Hf O O O O O O O O O O Hf Hf O Hf O Hf Hf Hf O O Hf O O O O O O O O Hf O O O O O O Hf O O Hf O Hf Hf O Hf O Hf Hf Hf O O O Pm O O O O Pm Pm O Pm O Pm O O O O Pm Pm O Pm O", "tags": "01100000110010110111111101010010011001101110101111100110110000110000011012222112121222122211122222122121112111112111221112112121122211112221212211111111111111111111", "positions_angstrom": [[5.218, 5.362, 8.246], [1.933, 0.184, 11.804], [8.549, 3.599, 9.723], [4.324, 3.213, 6.357], [1.137, 1.319, 6.172], [6.629, 0.207, 6.375], [0.399, 10.289, 8.327], [4.559, 6.758, 7.687], [0.878, 2.152, 10.627], [4.103, 1.423, 13.081], [2.836, 3.386, 5.715], [2.194, 7.564, 6.902], [0.886, 8.31, 10.283], [7.838, 1.337, 8.492], [1.676, 3.183, 9.644], [9.278, 6.037, 10.268], [4.456, 1.588, 6.485], [9.064, 9.527, 9.919], [5.215, 8.023, 12.436], [7.369, 2.036, 15.565], [5.127, 5.256, 9.84], [4.65, 9.6, 9.611], [4.295, 10.386, 10.953], [8.727, 6.462, 11.735], [0.028, 6.51, 5.754], [7.975, 0.713, 16.229], [10.154, 7.907, 7.908], [0.72, 7.585, 11.722], [5.563, 3.87, 5.48], [4.366, 4.037, 7.779], [0.764, 1.275, 12.017], [4.326, 9.26, 6.534], [7.028, 4.199, 6.182], [9.634, 4.788, 9.345], [9.664, 7.727, 12.171], [3.38, 8.829, 8.899], [7.637, 2.713, 6.391], [5.869, 8.6, 9.949], [5.994, 2.825, 9.889], [1.472, 2.885, 6.451], [3.204, 3.361, 10.21], [7.423, 9.532, 11.924], [6.412, 8.303, 11.466], [0.607, 7.782, 6.584], [1.477, 6.163, 13.44], [0.201, 0.11, 6.705], [8.581, 10.409, 11.22], [5.012, 3.876, 12.053], [9.894, 0.362, 12.058], [8.316, 2.673, 14.409], [3.866, 4.251, 16.275], [1.792, 2.91, 8.043], [9.182, 0.542, 6.394], [4.764, 3.783, 10.485], [7.53, 2.32, 9.712], [9.522, 5.233, 7.804], [7.246, 6.932, 11.4], [7.866, 1.404, 11.009], [10.381, 8.952, 9.14], [7.81, 1.194, 6.89], [5.103, 0.162, 6.927], [3.623, 8.076, 7.473], [0.678, 4.453, 9.65], [8.682, 5.314, 12.847], [5.194, 0.178, 8.534], [0.514, 9.245, 5.87], [6.644, 5.122, 7.477], [0.252, 3.848, 5.978], [9.777, 5.136, 6.216], [3.459, 0.179, 12.289], [1.071, 5.946, 11.858], [8.309, 4.967, 5.495], [0.311, 1.486, 20.207], [5.523, 8.144, 22.23], [5.524, 5.425, 22.045], [2.026, 6.68, 23.627], [2.025, 5.426, 22.045], [7.335, 4.124, 20.408], [8.951, 5.642, 19.995], [5.521, 1.424, 23.619], [4.313, 6.847, 16.556], [3.771, 0.131, 23.983], [0.272, 9.416, 20.369], [7.272, 9.262, 22.516], [0.273, 4.017, 22.533], [2.02, 2.899, 22.237], [3.688, 8.367, 17.946], [7.269, 2.572, 24.053], [9.02, 1.424, 23.621], [9.022, 2.903, 22.24], [3.481, 9.682, 13.56], [4.413, 0.256, 15.022], [7.276, 9.967, 20.338], [7.272, 7.826, 24.049], [2.016, 0.176, 22.032], [9.026, 5.43, 22.051], [9.019, 0.177, 22.032], [2.025, 8.146, 22.229], [0.131, 6.752, 19.962], [0.27, 2.571, 24.054], [5.521, 0.173, 22.031], [3.432, 9.312, 16.121], [3.772, 4.014, 22.526], [1.964, 0.315, 19.841], [0.334, 4.25, 20.393], [5.594, 5.694, 19.984], [3.774, 7.828, 24.048], [2.048, 5.538, 19.924], [7.302, 3.116, 18.605], [0.19, 2.968, 18.744], [5.705, 4.535, 18.305], [3.769, 4.494, 20.392], [5.523, 6.678, 23.628], [1.931, 4.232, 18.428], [7.355, 6.711, 19.754], [3.702, 9.444, 20.337], [7.269, 0.13, 23.988], [3.776, 5.383, 24.0], [7.253, 6.588, 16.371], [10.299, 6.828, 17.055], [3.644, 1.393, 19.849], [3.773, 9.263, 22.512], [9.25, 9.394, 18.239], [2.129, 6.891, 18.333], [7.274, 5.383, 24.006], [4.389, 7.012, 19.389], [9.024, 8.149, 22.238], [9.05, 4.456, 18.363], [9.153, 0.135, 19.87], [5.523, 2.898, 22.234], [0.281, 5.384, 24.009], [2.019, 1.424, 23.62], [5.862, 9.369, 15.126], [5.342, 0.117, 19.868], [5.674, 5.334, 16.399], [5.417, 9.463, 18.179], [0.274, 9.264, 22.514], [0.268, 0.13, 23.989], [9.026, 6.681, 23.634], [0.333, 8.113, 18.501], [7.272, 4.017, 22.531], [1.558, 1.591, 18.041], [3.77, 2.572, 24.049], [0.277, 7.827, 24.047], [3.964, 3.464, 14.112], [3.1, 1.722, 15.744], [0.984, 2.042, 13.414], [2.905, 5.658, 14.009], [5.81, 1.864, 15.074], [1.94, 5.537, 16.481], [4.245, 7.73, 14.324], [1.908, 9.416, 18.315], [0.844, 1.562, 15.667], [7.285, 3.403, 16.58], [7.268, 9.028, 16.829], [1.605, 7.835, 13.118], [5.912, 1.727, 18.713], [5.902, 4.767, 14.484], [0.272, 3.503, 16.522], [3.709, 2.704, 17.984], [7.202, 3.72, 12.832], [0.461, 5.76, 14.604], [9.103, 5.192, 15.927], [8.846, 1.839, 18.767]]}, "notes_on_the_results": {"known_limit": "Where our DFT code holds a lanthanide's 4f shell in the core, it uses pslibrary's PAW files with an added f projector. That projector was set by agreement with VASP, so a repeat in VASP isn't wholly independent. "}, "run_times": ["melt and quench of 2 cells with the learned potential PET-MAD, 64 runs (164 atoms): 2,072 to 5,028 s each on 4 vCPUs (AMD EPYC, Intel Xeon).", "r²SCAN relaxation in our DFT code, 128 runs (164 atoms): 156 to 1,005 s each on 16 vCPUs (AMD EPYC, Intel Xeon).", "HSE06 single point in our DFT code, 4 runs (164 atoms): 430 to 716 s each on 16 vCPUs (AMD EPYC, Intel Xeon)."]}